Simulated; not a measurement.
{"formula": "Sc5IrPd4", "space_group": "P4/mmm", "property": "plasma frequency and Fermi velocity", "method": {"name": "r²SCAN", "program": "The DFT code and BoltzTraP2 26.3.1", "known_error": "In our tests on 28 metals, its plasma frequencies missed the measured ones by 13% in the median and were mostly too high, most of all in the magnets Fe and FeSn, at 1.7 and 2.6 times the measured."}, "notes": ["BoltzTraP2 interpolated the bands from 1095 irreducible k-points. The sums over the Fermi surface are at 300 K, without spin–orbit coupling. The plasma frequency is Drude's, unscreened. All electrons are taken to have one mean free path λ, which isn't calculated. Correlations that make electrons heavier are left out.", "These are the figures of the magnetic order that is given, and can change much with that order."], "caution": "The crystal's structure or ground state is in some doubt; see the notes after the results.", "structure": {"cell": {"a": 3.255, "c": 16.607}, "sites": [["Sc", "1a", 0, 0, 0], ["Sc", "2g", 0, 0, 0.2015], ["Sc", "2g", 0, 0, 0.4038], ["Ir", "1d", 0.5, 0.5, 0.5], ["Pd", "2h", 0.5, 0.5, 0.1012], ["Pd", "2h", 0.5, 0.5, 0.3018]], "relaxed_in": "r²SCAN", "starting_structure": "a calculated one from the Alexandria database"}, "values": {"plasma_frequency_eV": 5.31, "rms_fermi_velocity_1e5_m_per_s": 5.85, "resistivity_times_mean_free_path_1e-16_ohm_m2": 10.7, "lowest_plasma_frequency_eV": 4.61, "highest_plasma_frequency_eV": 5.63, "resistivity_times_mean_free_path_along_best_axis_1e-16_ohm_m2": 9.6, "resistivity_times_mean_free_path_along_worst_axis_1e-16_ohm_m2": 14.0}, "ground_state": {"method": "r²SCAN", "program": "dft", "energy_above_hull_meV_per_atom": 9, "magnetic_order": "antiferromagnetic", "kind_of_order_is_decided_in_this_method": false}, "notes_on_the_results": {"notes": ["The plasma frequency is 5.63 eV in the ab plane and 4.61 along c, with a root mean square of 5.31. On their own k-mesh, these sums have 0.56 states per eV and atom at the Fermi level.", "The resistivity times λ is 9.60 × 10⁻¹⁶ Ω m² in the ab plane and 14.0 along c, with a harmonic mean of 10.7.", "The remaining notes are on the crystal's structure and ground state.", "The magnetic order is undecided, since the lowest states are too close to rank with confidence. DFT often gives a metal weak moments that the real one lacks, so this one's may not be real."]}, "run_times": {"this_property": ["r²SCAN single point with band energies, 17 runs (20 atoms, 242 k-points, spin-polarised): from 38 s (bands at 36 k-points) to 1.9 min (bands at 274 k-points) on 16 vCPUs (AMD EPYC), summing to 25 min.", "BoltzTraP2, band interpolation and Boltzmann transport, 5 runs (20 atoms): from 9 s (36 bands, 36 irreducible k-points) to 25 s (36 bands, 450 irreducible k-points) on 4 vCPUs (AMD EPYC), summing to 83 s.", "Together these used 6.8 vCPU-hours."]}}